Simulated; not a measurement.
{"formula": "MgAu2Al2", "space_group": "Pmmn", "property": "relaxed structure and formation energy", "method": {"name": "r²SCAN", "program": "our DFT code", "known_error": "On alloys and other crystals with few anions or none in our tests, it missed measured formation enthalpies by 0.05 eV per atom and volumes by 1.5% on average. Its competing phases and elements may have used any of our builds. Put on one zero, their energies agreed within 0.13 meV per atom in nine of ten, but about one magnetic run in fifty ended in another state."}, "notes": ["A learned potential took the relaxation's first steps, and DFT finished it. No distortion of lower symmetry was looked for, except any that an order of spins or orbitals brings, so the crystal may be unstable against one.", "The values with spin–orbit coupling rest on a further run, with no atom moved. All the others leave it out. In our tests on six compounds, our DFT code and VASP differed by 0.01 eV per atom on average in the coupling's effect on the formation energy.", "The hull is built from a list of measured and predicted phases of these elements, in the same method. Most of those were relaxed by a learned potential and then loosely by DFT, which in a few left the potential's cell as it was.", "In our tests the cohesive energies of 22 transition metals missed by 0.4 eV per atom on average, and a compound carries its elements' errors in proportion.", "The states at the Fermi level are averaged over about 0.1 eV.", "A label such as Au1 counts that element's sites, in the structure's order.", "The formation energy is relative to hcp Mg, fcc Au and fcc Al.", "Our list of phases has no other structure of this formula, so none was compared."], "structure": {"origin_choice": 2, "cell": {"a": 4.402, "b": 4.446, "c": 9.202}, "sites": [["Mg", "2a", 0.25, 0.25, 0.1841], ["Au", "2b", 0.25, 0.75, 0.3482], ["Au", "2b", 0.25, 0.75, 0.9881], ["Al", "2a", 0.25, 0.25, 0.5073], ["Al", "2a", 0.25, 0.25, 0.8221]], "relaxed_in": "r²SCAN", "before_relaxation": {"source": "a calculated one from the Alexandria database", "space_group": "Pmmn", "origin_choice": 2, "cell": {"a": 4.37, "b": 4.472, "c": 9.47}, "sites": [["Mg", "2a", 0.25, 0.25, 0.1857], ["Au", "2b", 0.25, 0.75, 0.3478], ["Au", "2b", 0.25, 0.75, 0.9877], ["Al", "2a", 0.25, 0.25, 0.5027], ["Al", "2a", 0.25, 0.25, 0.8218]]}}, "values": {"formation_energy_eV_per_atom": -0.494, "energy_above_hull_meV_per_atom": 40, "cohesive_energy_eV_per_atom": 3.64, "band_gap_eV": 0.0, "states_at_fermi_level_per_eV_per_atom": 0.27, "unenhanced_sommerfeld_coefficient_mJ_per_K2_per_mol_of_atoms": 0.63, "density_g_per_cm3": 8.71, "volume_Å3_per_atom": 18.01, "magnetic_order": "none", "formation_energy_with_spin_orbit_eV_per_atom": -0.522, "band_gap_with_spin_orbit_eV": 0.0, "states_at_fermi_level_with_spin_orbit_per_eV_per_atom": 0.28, "dimensions_of_bonding": 3, "is_polar": false, "nearest_neighbours_Å": {"Au–Al": 2.57, "Mg–Au": 2.69}, "neighbours": {"Mg": "6 Au (2 at 2.69, 2 at 2.71 and 2 at 2.86 Å) and 5 Al (1 at 2.97 and 4 at 3.13 Å)", "Au1": "6 Al (2 at 2.57, 2 at 2.66 and 2 at 2.70 Å) and 2 Mg at 2.69 Å", "Au2": "4 Al (2 at 2.70 and 2 at 2.81 Å), 4 Mg (2 at 2.71 and 2 at 2.86 Å) and 4 Au at 3.14 Å", "Al1": "4 Au (2 at 2.57 and 2 at 2.66 Å), 5 Al (1 at 2.90 and 4 at 3.13 Å) and 1 Mg at 2.97 Å", "Al2": "6 Au (4 at 2.70 and 2 at 2.81 Å), 1 Al at 2.90 Å and 4 Mg at 3.13 Å"}, "lowest_mixture_of_other_formulas": [{"formula": "AuAl2", "space_group": "Fm-3m", "share_of_atoms": 0.6, "formation_energy_eV_per_atom": -0.483, "structure_is_from": "the Materials Project"}, {"formula": "MgAu", "space_group": "Pm-3m", "share_of_atoms": 0.4, "formation_energy_eV_per_atom": -0.61, "structure_is_from": "the Materials Project"}], "energy_above_that_mixture_meV_per_atom": 40}, "notes_on_the_results": {"notes": ["No lower state came from starting with parallel spins."]}, "run_times": {"relaxation_and_ground_state": ["The learned potential PET-MAD, first guess at the structure, which DFT may not use (10 atoms): 13 s on 4 vCPUs (AMD EPYC).", "Our DFT code, r²SCAN single point, 5 runs (10 atoms): from 9 s (180 k-points, light settings) to 25 s (486 k-points) on 4 vCPUs (AMD EPYC), summing to 77 s.", "Our DFT code, r²SCAN relaxation, 2 runs (10 atoms, 5 steps): 11 s (216 k-points) and 18 s (486 k-points) on 16 vCPUs (AMD EPYC).", "Our DFT code, r²SCAN single point with band energies (10 atoms, 252 k-points, bands at 246 k-points): 10 s on 16 vCPUs (AMD EPYC).", "Our DFT code, r²SCAN single point with density of states (10 atoms, 120 k-points, 960-point k-mesh for the density of states): 11 s on 16 vCPUs (AMD EPYC).", "Our DFT code, r²SCAN+SOC single point with density of states (10 atoms, 120 k-points, 960-point k-mesh for the density of states): 22 s on 16 vCPUs (AMD EPYC).", "Together these used 25 vCPU-minutes."]}}